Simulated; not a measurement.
{"formula": "CsNa2Y2(BO3)(PO4)2", "space_group": "Cmcm", "property": "band gap", "method": {"name": "HSE06, without phonons or spin–orbit coupling, but for the values that name the coupling", "program": "dft"}, "notes": ["HSE06's band edges were sought on its k-mesh, at points where the ground state's bands lie at or near their edges, and where its own levels pointed to a narrower gap. So a place that symmetry doesn't fix is usually taken from those bands, and is only rough.", "Coordinates of k are in the reciprocal axes of the conventional cell."], "structure": {"cell": {"a": 6.96, "b": 14.947, "c": 10.614}, "sites": [["Cs", "4c", 0, 0.0186, 0.25], ["Na", "8g", 0.2422, 0.2594, 0.25], ["Y", "8f", 0, 0.3812, 0.0301], ["B", "4c", 0, 0.4827, 0.25], ["P", "8f", 0, 0.1839, 0.525], ["O", "4c", 0, 0.3896, 0.25], ["O", "8f", 0, 0.2244, 0.1084], ["O", "8f", 0, 0.266, 0.6143], ["O", "8f", 0, 0.4765, 0.6341], ["O", "16h", 0.1792, 0.1266, 0.5498]], "relaxed_in": "r²SCAN", "starting_structure": "a calculated one from the Open Quantum Materials Database"}, "values": {"band_gap_eV": 6.75, "gap_type": "indirect, but nearly direct", "valence_top_at": "near k = (0.33, 0, 0)", "conduction_bottom_at": "Γ", "least_direct_gap_eV": 6.76, "least_direct_gap_at": "Γ", "band_gap_with_spin_orbit_eV": 6.75}, "ground_state": {"method": "r²SCAN", "program": "dft", "energy_above_hull_meV_per_atom": 0, "band_gap_eV": 5.69, "magnetic_order": "none"}, "notes_on_the_results": {"notes": ["Spin–orbit coupling doesn't change the gap in r²SCAN on this structure, and so is taken not to change HSE06's."], "on_the_method": {"known_error": "In our tests on 19 crystals other than halides to which it gave over 6 eV, HSE06 missed the measured gap, mostly an edge of absorption, by 0.65 eV on average, and was usually too narrow."}}, "run_times": {"this_property": ["HSE06 single point with band energies (38 atoms, 12 k-points, bands at 3 k-points): 18 s on 16 vCPUs (AMD EPYC).", "r²SCAN+SOC single point with band energies (38 atoms, 24 k-points, with a search for the band edges over many further k-points): 50 s on 16 vCPUs (Intel Xeon).", "Together these used 18 vCPU-minutes.", "Of these, the runs added for a study of the band edges with spin–orbit coupling (methods run: r²SCAN+SOC) used 13 vCPU-minutes.", "A calculation may also rest on runs that weren't added for it."]}}